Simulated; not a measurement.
{"formula": "MnIn2GaO6", "space_group": "P1", "property": "dielectric response", "method": {"name": "r²SCAN+U (U = 1.7 eV on Mn) finite displacements for the vibrations and the Born charges, by forces and Berry phases, and HSE06 perturbation theory for the electronic permittivity, at 0 K, in its magnetic order", "program": "dft", "known_error": "In our tests of this method on magnetic insulators in which HSE06 gave a value, most of them with a U, the electronic permittivity was typically 5% from the measured one (12 crystals, whose mean errors reached 10%), and the static one typically 7% (15, many measured at room temperature, whose mean errors reached 21%)."}, "notes": ["The indices and the reflectance, at normal incidence, hold well below the gap and above the vibrations, and the polarisability is by Clausius and Mossotti's relation. A single permittivity is a mean over directions, and the single index and the reflectance follow from the mean electronic permittivity. The principal indices are listed lowest first, and the birefringence is their spread.", "Tensors have x along a and y in the plane of a and b, and a Born tensor is that of the atom at its site's listed position, with a row for each direction of the field. An element's sites are numbered in the structure's order.", "The listed frequencies are harmonic, at Γ and transverse, with each degenerate set given once. Stability away from Γ wasn't calculated.", "The static permittivity is for a cell that keeps its shape, so it leaves out any part from a piezoelectric strain.", "The remaining notes are on the crystal's structure and ground state.", "In our tests on oxides, the gap in r²SCAN with a U missed measured ones by 0.5 eV on average, and was about as often too wide as too narrow.", "r²SCAN+U can choose the wrong magnetic order, or give one to a crystal that really has none."], "caution": "Some of these results are doubtful; see the notes after them.", "structure": {"cell": {"a": 5.204, "b": 5.278, "c": 5.481, "alpha": 62.02, "beta": 89.69, "gamma": 61.61}, "sites": [["Mn", "1a", 0, 0, 0], ["In", "1a", 0.2127, 0.5654, 0.6409], ["In", "1a", 0.7158, 0.563, 0.1394], ["Ga", "1a", 0.4979, 0.9966, 0.4933], ["O", "1a", 0.1308, 0.0841, 0.2827], ["O", "1a", 0.2781, 0.0815, 0.7964], ["O", "1a", 0.402, 0.4488, 0.3183], ["O", "1a", 0.6161, 0.5213, 0.776], ["O", "1a", 0.7864, 0.837, 0.2881], ["O", "1a", 0.8882, 0.8326, 0.8006]], "relaxed_in": "r²SCAN+U (U = 1.7 eV on Mn)", "starting_structure": "a calculated one from the Alexandria database"}, "values": {"static_permittivity": 14.6, "electronic_permittivity": 4.52, "ionic_permittivity": 10.1, "refractive_index": 2.13, "principal_refractive_indices": [2.037, 2.146, 2.191], "birefringence": 0.154, "reflectance_below_the_gap": 0.13, "electronic_polarisability_Å3_per_formula_unit": 14.5, "static_permittivity_tensor": [[14.5, -0.2, 1.5], [-0.2, 12.0, 0.3], [1.5, 0.3, 17.4]], "electronic_permittivity_tensor": [[4.69, 0.18, -0.14], [0.18, 4.47, 0.19], [-0.14, 0.19, 4.39]], "born_charges_e": [{"site": "Mn", "mean": 3.21, "tensor": [[3.4, 0.26, -0.18], [0.36, 3.07, 0.29], [-0.26, 0.33, 3.15]]}, {"site": "In1", "mean": 3.42, "tensor": [[3.31, 0.12, -0.07], [0.04, 3.48, 0.19], [-0.08, -0.05, 3.49]]}, {"site": "In2", "mean": 3.35, "tensor": [[3.56, 0.15, 0], [-0.07, 3.46, -0.19], [-0.09, 0.07, 3.04]]}, {"site": "Ga", "mean": 3.57, "tensor": [[3.74, -0.24, -0.11], [0.19, 3.32, 0.26], [0.16, 0.22, 3.65]]}, {"site": "O1", "mean": -2.25, "tensor": [[-2.1, -0.23, -0.58], [-0.28, -2.35, -0.15], [-0.75, -0.07, -2.32]]}, {"site": "O2", "mean": -2.29, "tensor": [[-2.67, 0.23, 0.79], [0.11, -2.01, 0.15], [0.87, 0.22, -2.17]]}, {"site": "O3", "mean": -2.22, "tensor": [[-2.15, 0.07, 0.37], [0, -2.36, 0.2], [0.5, 0.24, -2.16]]}, {"site": "O4", "mean": -2.27, "tensor": [[-2.22, -0.06, -0.24], [-0.12, -2.31, 0.26], [-0.38, 0.21, -2.28]]}, {"site": "O5", "mean": -2.24, "tensor": [[-2.51, 0.14, 0.4], [0.13, -1.95, -0.39], [0.39, -0.44, -2.27]]}, {"site": "O6", "mean": -2.27, "tensor": [[-2.36, -0.45, -0.39], [-0.35, -2.34, -0.6], [-0.35, -0.73, -2.12]]}], "infrared_active_frequencies_cm-1": [131, 172, 179, 188, 202, 211, 232, 251, 260, 289, 300, 314, 326, 342, 374, 387, 404, 439, 466, 488, 505, 518, 536, 575, 598, 615, 656], "permittivity_that_each_adds": [0.29, 0.45, 0.15, 0.26, 0.23, 0.7, 1.23, 0.77, 0.23, 0.39, 0.3, 0.8, 0.6, 0.58, 0.18, 0.04, 0.36, 0.59, 1.09, 0.31, 0.24, 0.02, 0.3, 0.01, 0.0, 0.01, 0.0], "other_optical_frequencies_cm-1": [], "highest_polar_longitudinal_frequency_cm-1": 686}, "ground_state": {"method": "r²SCAN+U", "program": "dft", "energy_above_hull_meV_per_atom": 57, "magnetic_order": "antiferromagnetic", "kind_of_order_is_decided_in_this_method": false}, "notes_on_the_results": {"notes": ["Those differ slightly, which adds to the error of any difference between the runs, and can by itself fail a check.", "Perturbation theory here doesn't take r²SCAN with spin, so the electronic permittivity is HSE06's, on the same structure. The field's k-mesh was a little too coarse. So HSE06's response is corrected by half of the change that PBEsol+U shows from that mesh to a converged one, since HSE06's electronic permittivity changed by about that share in our tests. Uncorrected, the mean electronic permittivity is 4.46.", "Of the 10.1 that the ions add to the mean permittivity, 1.23 comes from the vibration at 232 cm⁻¹ (kinetic energy 40% O, 36% Mn and 15% In) and 1.09 from that at 466 cm⁻¹ (79% O and 15% Mn). The lowest vibration that adds 0.1 or more is at 131 cm⁻¹ (73% In and 16% Ga), and adds 0.29. The polar vibrations' mean frequency, weighted by what each adds and taken over inverse squares, is 264 cm⁻¹.", "The lowest optical vibration's kinetic energy is 73% In and 16% Ga, and the highest one's 98% O.", "For comparison, the crystal was relaxed again and calculated wholly in PBEsol, with a U of 3.9 eV on Mn. Its volume there is 0.2% larger. Its gap on the k-mesh is then 1.40 eV. That gives a mean electronic permittivity of 5.59 and a static one of 15.7, with the lowest vibration at 126 cm⁻¹. That relaxation, and any run in PBEsol with phonons or Berry phases, count in this record's times, but not in its values.", "The remaining notes are on the crystal's structure and ground state.", "The magnetic order is undecided, since the lowest states are too close to rank with confidence.", "The gap depends on the order: in r²SCAN+U and on the same k-points, another state, with a net moment of 4.0 μB per formula unit, has a gap that is 0.30 eV narrower."]}, "run_times": {"this_property": ["r²SCAN+U finite-difference Γ-point phonons with their ground state (20 atoms, 75 k-points, spin-polarised): 15 min on 16 vCPUs (Intel Xeon).", "r²SCAN+U single point with Berry-phase polarisation, 61 runs (20 atoms, 144 k-points, spin-polarised): 21 to 95 s each on 16 vCPUs, summing to 53 min.", "HSE06 single point (20 atoms, 24 k-points, spin-polarised): 7.2 min on 16 vCPUs (Intel Xeon).", "HSE06 DFPT permittivity and Born charges with their ground state (20 atoms, 24 k-points, spin-polarised): 26 min on 32 vCPUs (Intel Xeon).", "PBEsol+U single point, 6 runs (20 atoms, spin-polarised): from 15 s (24 k-points, light settings) to 36 s (48 k-points) on 4 vCPUs (Intel Xeon), summing to 2.3 min.", "PBEsol+U single point, 2 runs (20 atoms, 168 k-points, spin-polarised): 25 to 30 s each on 16 vCPUs.", "PBEsol+U search for the lowest filling of the orbitals, 3 runs (20 atoms, 12 k-points, spin-polarised, light settings): 14 to 18 s each on 4 vCPUs (Intel Xeon), summing to 47 s.", "PBEsol+U single point with band energies, 4 runs (20 atoms, 168 k-points, spin-polarised): from 14 s to 53 s (both of those: bands at 22 k-points) on 16 vCPUs, summing to 2.5 min.", "PBEsol+U DFPT permittivity and Born charges with their ground state (20 atoms, 24 k-points, spin-polarised): 2.6 min on 16 vCPUs (Intel Xeon).", "PBEsol+U DFPT permittivity and Born charges with their ground state (20 atoms, 108 k-points, further k-points of its own for the field's response, spin-polarised): 4.8 min on 16 vCPUs (Intel Xeon).", "PBEsol+U relaxation (20 atoms, 48 k-points, spin-polarised, 7 steps): 29 s on 16 vCPUs (Intel Xeon).", "PBEsol+U DFPT Γ-point phonons, permittivity and Born charges with their ground state (20 atoms, 108 k-points, further k-points of its own for the field's response, spin-polarised): 5.9 min on 16 vCPUs (Intel Xeon).", "Together these used 39 vCPU-hours."]}}